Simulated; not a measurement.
{"material": "amorphous Sn₆₃In₃₇ oxide", "family": "amorphous oxide semiconductors", "design": {"base": "In", "second": "Sn", "second_percent": 63, "third": null, "third_percent": 0, "fourth": null, "fourth_percent": 0}, "nominal_atomic_percent": {"In": 13.14, "O": 64.48, "Sn": 22.38}, "method": "The learned potential PET-MAD-S 1.6 cooled 6 melts of about 101 atoms (starting temperature 3400 to 4100 K) at 74 to 91 K/ps, with its pressure corrected to DFT's, to 45% of their starting temperature, and then to 300 K in a few ps. r²SCAN+rVV10 then relaxed each glass's atoms and volume at 0 K. Springs kept the hot anions from pairing. So fast a quench leaves more disorder than a real glass has, and the composition may really crystallise or unmix. VASP then calculated the cells in r²SCAN+rVV10 at one k-point, without spin. A cell counts as relaxed if no force is over 0.15 eV/Å. A learned potential proposes how the ions follow a strain or a field, and directions in which it slides are pinned. That can leave one cell's modulus a fifth too high. The moduli are Voigt's averages, an upper bound. Neighbours are counted within 1.32 times the cation's usual distance to its three nearest anions, and their means are over the cations. The mean bond length averages each kind of bond's median. The formation energy is from the elements' crystals and molecules, whose runs had their own cutoff and k-meshes, with no correction. The electrons' responses are plain r²SCAN's. ε∞ is from our DFT code, by perturbation theory on a 3×3×3 mesh, with the cells as VASP had relaxed them. The ions' part of κ is VASP's, with Born charges from a finite field at one k-point. The spectrum is VASP's, of independent electrons on a 3×3×3 mesh, with the empty bands raised by HSE06's shift. Tauc's line is fitted where α is 30,000 to 200,000 per cm, and no gap is given where it ends well below the cells' lowest transitions. The index is at 633 nm, from our DFT code's ε∞, with that spectrum's dispersion.", "check_against_measurements": {"summary": "Against measurements on dense films and bulk glasses of oxides and oxynitrides, this method's mean error, and its root-mean-square error in a change, were: density 1% low and 5% (45 cases); Young's modulus 18% low and 21% (29 cases); index 1% high and 3% (34 cases); dielectric constant κ 3% low and 37% (76 cases); Tauc gap 13% low and 23% (31 cases, and 1 with no value). Over amorphous materials of all sorts, they were 1% high and 2% for 50 bond lengths, and 1% high and 13% for 53 coordination numbers. No formation energy or thermal conductivity was compared. Those cases had ε∞ from VASP's finite field at one k-point, so the index and κ with our DFT code's ε∞ haven't been compared with measurements.", "properties": {"density": {"bar": "met", "least_change_taken_as_resolved": "12%"}, "Young's modulus": {"bar": "missed, with an error in a change of 21% (23% among films), against a bar of 11% and 64% for predicting no change", "least_change_taken_as_resolved": "26%"}, "refractive index": {"bar": "missed, with an error in a change of 4.1% among films, against a bar of 3.5% and 19% for predicting no change", "least_change_taken_as_resolved": "7%"}, "dielectric constant κ": {"bar": "missed, with an error in a change of 37% (45% among films), against a bar of 15% and 90% for predicting no change", "least_change_taken_as_resolved": "57%"}, "mean bond length": {"bar": "missed, with an error in a change of 2.7% among films, against a bar of 2% and 22% for predicting no change", "least_change_taken_as_resolved": "4%"}, "mean coordination number": {"bar": "missed, with an error in a change of 13% (15% among films), against a bar of 10% and 69% for predicting no change", "least_change_taken_as_resolved": "17%"}}}, "density_g_per_cm3": {"mean": 6.738, "standard_error": 0.038, "cells": 6}, "youngs_modulus_gpa": {"mean": 125.644, "standard_error": 3.544, "cells": 6}, "refractive_index": {"mean": 2.161, "standard_error": 0.015, "cells": 4}, "static_dielectric_constant": {"mean": 15.639, "standard_error": 0.338, "cells": 4}, "mean_coordination": {"mean": 5.874, "standard_error": 0.046, "cells": 6}, "mean_bond_length_angstrom": {"mean": 2.103, "standard_error": 0.003, "cells": 6}, "formation_energy_ev_per_atom": {"mean": -1.77, "standard_error": 0.004, "cells": 6}, "reuss_lower_bound_on_youngs_modulus_gpa": 110.872, "neighbours": {"In": {"O": {"number": 5.825, "median_distance_angstrom": 2.165}}, "O": {"In": {"number": 1.195, "median_distance_angstrom": 2.165}, "Sn": {"number": 2.044, "median_distance_angstrom": 2.067}}, "Sn": {"O": {"number": 5.904, "median_distance_angstrom": 2.067}}}, "notes_on_the_results": {"remarks": ["HSE06's highest filled and lowest empty levels at Γ, which may be a defect's, lie 2.22, 2.05, 2.29, 2.14 eV apart in the cells. It puts the six levels on each side of the gap 1.11 eV further apart, on average, than r²SCAN does.", "No Tauc gap is given, since the fitted line ends below the cells' lowest transitions.", "The cells' own indices are 2.149, 2.204, 2.155, 2.135, and those cells' mean density is 6.719 g/cm³."]}, "run_times": ["melt and quench on the learned potential PET-MAD-S 1.6, 2 runs (104 atoms): 8,827 to 8,857 s each on 4 vCPUs (AMD EPYC).", "r²SCAN response to a field in our DFT code, 4 runs (96 to 104 atoms): 28 to 30 s each on one H100."]}